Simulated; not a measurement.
{"step": "RuCl4* + Al* → RuCl3* + AlCl*", "covered_by": "Al*, 14 in the cell, or 13.8 a nm²", "face": "Ru(0001)", "about": "Part of a network of reactions for the thermal atomic layer deposition of Ru on itself. The slab was cut from the crystal at rev-vdW-DF2's lattice (a = 2.711, c = 4.276 Å), and is 6.4 Å thick, with its lowest 50% of atoms held. In rev-vdW-DF2's tests of this slab with Cl, CO and an adatom, a finer k-mesh than the energies' moved an energy of adsorption by up to 0.01 eV (0.5%), a wider cell (where the site was the same) by 0.01 eV (0.6%), and more held layers by 0.07 eV (3.3%), where the percentages are of those energies' mean size.", "method": "Plane-wave PAW DFT in our DFT code. rev-vdW-DF2 made the structures and vibrations, from starts that learned potentials proposed, and r²SCAN+rVV10, optB88-vdW and RPBE are single points on those structures. optB88-vdW is close kin to rev-vdW-DF2, so their agreement shows little. RPBE has no dispersion, so it binds large fragments too weakly, to the slab and to each other. A star marks what is adsorbed. Energies are electronic, with no zero-point energy unless they say so. PET-MAD ran with D3 dispersion. The slab is Ru64, with its lowest 32 atoms held, in a cell of 1.02 nm² by 25 Å, with a dipole correction. Its k-mesh is 2×2 shifted for structures and 3×3 shifted for energies, which are extrapolated from a Gaussian smearing of 0.2 eV. Each energy had a search for lower electronic states. rev-vdW-DF2's also tested for a magnet, and the other methods have spin only where it found one. In a bond or a structure the slab's atoms are marked (s) and the layer's (l), and z is from the slab's highest atom under the layer alone. Atoms count as bonded within 1.22 times the sum of their covalent radii plus 0.1 Å, and hollows of different stacking aren't told apart. Wavenumbers are with the slab held still, so by the reduced mass the stretch of a bond to one of its atoms is too low, by up to about half where that atom is much the lighter. The layer is held still too, so the stretch of a heavy atom's bond to one of its light atoms can be several times too low. The layer serves as the surface. Its atoms stay near their places in the lowest arrangement found in which all touch the slab, and none of the slab's moves by over about 1.8 Å. Each energy is taken against that layer alone. Whatever the equation names is added to the whole layer. Whether such a layer would form, or last at a process's temperature, isn't tested here. Each reactant and product is at its lowest found, in a cell of its own with the whole layer.", "the_layer_alone_in_rev-vdW-DF2": {"copies_by_their_bonds": {"Al to 3 Ru": 14}, "contacts_of_bonding_length_between_copies": {"Al–Al": 36}}, "search": "The learned potential PET-MAD began 18 scans and 40 guesses with the bonds half made, and refined the lowest. DFT tried 1 of its lowest paths, and a lower one may exist. Moves between sites are taken to be faster than the step.", "known_errors": ["Against 15 barriers of small molecules on Ru, Rh, Ir and NiAl, derived from measurements (three are those of functionals that match molecular beams, one of them RPBE), the mean absolute error was 0.41 eV (46% of the mean size) in rev-vdW-DF2, 0.50 (55%) in r²SCAN+rVV10, 0.35 (39%) in optB88-vdW and 0.16 (18%) in RPBE. On average rev-vdW-DF2 put the 7 from the gas 0.56 eV (77%) too low, the 5 splittings on the surface 0.29 eV (31%) too low and the 3 recombinations 0.28 eV (22%) too high. In rev-vdW-DF2, 29 differences between them of over 0.2 eV (0.87 on average) were 58% off, and 86% had the right sign. So rev-vdW-DF2 missed our pass mark (0.2 eV and 25%, with differences under 50% off and 85% right in sign). RPBE met it. Trends between faces are barely tested. No measured case had a halogen, a precursor or a large ligand, or was on Mo or a silicide.", "In all 26 whole reactions that were checked against tabulated enthalpies (of metal halides, carbonyls and RuO₄), all four methods put the way from the gaseous precursor to the film too far uphill, by a mean 1.6 to 1.9 eV a molecule (47% to 57% of the mean size). Their spread doesn't show this error, and how it's shared among the steps is unknown.", "That check is of clean faces. Among spectators only two values were checked, water's binding among O on Ru and CO's barrier to burning among O on Rh (with 0.44 of a layer, against the measured 0.5), and the mean absolute error was 0.18 eV (20% of the mean size) in rev-vdW-DF2, 0.33 (37%) in r²SCAN+rVV10, 0.18 (21%) in optB88-vdW and 0.27 (30%) in RPBE. These are too few for a pass.", "A lower arrangement may exist. A fragment that is no step's reactant has seldom had such a start.", "Of 161 random states and tops on covered faces, a search twice as long from another seed found one lower by over 0.1 eV for 29 (18%), by 1.12 eV at most, and only a higher one for 25. It found one for 1 of the 2 that had none.", "In 14 random cases with no spin in the narrower cells, VASP's r²SCAN+rVV10 gave the saddles' heights over their two ends within 0.008 eV of this program's on average (1.0% of their mean size), and 0.04 eV at worst."], "outcome": "The top is a saddle that was converged on DFT's forces, with a negative curvature along its mode. DFT relaxations from its two sides gave the structures before and after it. Those could stop at 0.05 eV/Å, so either may be a shelf and no true minimum.", "top_above_the_reactants_eV": {"covered": {"rev-vdW-DF2": 0.84, "r²SCAN+rVV10": 1.03, "optB88-vdW": 0.89, "RPBE": 0.95, "range": "0.19 eV, 20% of their mean size (0.19 eV without RPBE)"}, "clean": {"rev-vdW-DF2": 0.32, "r²SCAN+rVV10": 0.39, "optB88-vdW": 0.28, "RPBE": 0.36}}, "rise_of_the_top_from_the_clean_face_eV": {"rev-vdW-DF2": 1.31, "r²SCAN+rVV10": 1.18, "optB88-vdW": 1.35, "RPBE": 0.45, "range": "0.90 eV, 84% of their mean size (0.17 eV without RPBE)", "signs": "agree"}, "rates": {"about": "By transition-state theory, at kT/h over the highest in free energy of the top and the two sides, with no tunnelling, diffusion or count of equivalent paths. Where two fragments meet, a constant is per site, and is to be multiplied by both coverages. The adsorbate's atoms vibrate harmonically on a rigid slab, with imaginary modes and those under 50 cm⁻¹ raised to that, which understates the entropy of what is loosely bound. They leave out the layer's own vibrations and the entropy of its arrangements. The products apart have no energy here, so no rise to them is counted.", "°C": [200, 300, 400], "forward": {"rev-vdW-DF2_zero_point_change_to_the_top_eV": -0.03, "rev-vdW-DF2_prefactor_over_the_top_at_300_°C_per_s": "2.7e+13", "log10_rate_constant_per_s": {"rev-vdW-DF2": [4.8, 6.3, 7.4], "r²SCAN+rVV10": [2.7, 4.7, 6.0], "optB88-vdW": [4.2, 5.9, 7.0], "RPBE": [3.6, 5.4, 6.6], "range": [2.1, 1.6, 1.4], "range_without_RPBE": [2.1, 1.6, 1.4]}}}, "in_rev-vdW-DF2": {"apart": {"RuCl4*": "Ru to 2 Al; Cl to 1 Al (×4)", "Al*": "Al to 5 Al and 3 Ru"}, "along_the_path": {"before": {"eV_against_the_top_on_the_structures_mesh": -0.42, "parting_Ru1–Cl3_Å": 2.41, "forming_Cl3–Al6_Å": 3.66, "bonded": "Ru to 3 Al; Cl to 1 Al (×2); Cl to 2 Al (×2); Al to 5 Al and 3 Ru"}, "top": {"eV_against_the_top_on_the_structures_mesh": 0.0, "parting_Ru1–Cl3_Å": 2.76, "forming_Cl3–Al6_Å": 2.45, "bonded": "Ru to 3 Al; Cl to 2 Al (×2); Cl to 1 Al (×2); Al to 5 Al and 3 Ru"}, "after": {"eV_against_the_top_on_the_structures_mesh": -0.65, "parting_Ru1–Cl3_Å": 4.52, "forming_Cl3–Al6_Å": 2.35, "bonded": "Ru to 3 Al; Cl to 2 Al (×2); Cl to 1 Al (×2); Al to 5 Al and 3 Ru"}}, "at_the_top": {"bonds_to_the_slab_Å": {"Ru1–Al(l)": [2.47, 2.55, 2.56], "Cl2–Al(l)": [2.57, 2.67], "Cl3–Al(l)": [2.54], "Cl4–Al(l)": [2.4], "Cl5–Al(l)": [2.48, 2.79], "Al6–Ru(s)": [2.55, 2.59, 2.65], "Al6–Al(l)": [2.64, 2.66, 2.68, 2.78, 2.79]}, "own_bonds_Å": {"Ru1–Cl2": 2.4, "Ru1–Cl3": 2.76, "Ru1–Cl4": 2.58, "Ru1–Cl5": 2.4, "Cl3–Al6": 2.45}, "bader_charge_e": "not given, as its basins were doubtful", "work_function_eV": {"the_layer_alone": 4.55, "with_it": 4.62}, "moment_of_the_cell_μB": 0.57, "wavenumbers_cm-1": "162i 41 54 59 69 99 115 125 140 155 156 184 193 226 233 263 274 319", "structure_Å": "Ru1 0.00 0.00 3.98; Cl2 1.27 2.03 4.21; Cl3 2.53 -1.11 4.07; Cl4 -2.28 1.13 4.38; Cl5 -0.82 -2.24 4.25; Al6 3.84 -0.77 2.03; Al(l) -1.50 -0.69 2.02; Al(l) -0.19 1.61 2.01; Al(l) 1.19 -0.75 1.94; Al(l) 2.59 1.71 2.03; Al(l) -2.95 1.71 2.15; Al(l) -0.11 -3.14 2.05; Ru(s) 2.53 -1.50 -0.03; Ru(s) 3.88 0.87 -0.04; Ru(s) 5.22 -1.49 -0.04; Al(l) 5.22 1.65 2.12; Al(l) 6.53 -0.74 2.09; Al(l) 5.14 -3.07 2.05"}}, "notes": ["The equation's Al* is a further atom on the whole layer, which is often bound more weakly than the layer's own, and its coverage isn't the layer's. Handing the same piece to the layer's own atoms is another step, the plain splitting."], "doubts": ["Some of these results are doubtful; see the notes after them."], "notes_on_the_results": {"doubts": ["On PET-MAD 47 of 112 starts of RuCl4* on the clean face broke up, so it may split as it lands. Its state is only the lowest that stayed whole.", "Al* moves an atom of the slab or the layer by 1.51 Å, so it doesn't simply lie on the face as that was cut.", "The top moves an atom of the slab or the layer by 1.52 Å, so it doesn't simply lie on the face as that was cut."]}, "run_times": ["a search for a fragment's layers with the learned potential PET-MAD (84 atoms): 786 s on 16 vCPUs (AMD EPYC).", "anneals by molecular dynamics, and relaxations with a learned potential, and not DFT (78 atoms): 122 s on one shared H100.", "relaxations with a learned potential, and not DFT (78 atoms): 1 s on one shared H100.", "rev-vdW-DF2 relaxation of a slab in our DFT code, 4 runs (78 atoms): 26 to 217 s each on 16 vCPUs (AMD EPYC, Intel Xeon).", "rev-vdW-DF2 single point on a slab in our DFT code, with a search for lower electronic states, 4 runs (78 to 84 atoms): 35 to 893 s each on 16 vCPUs (AMD EPYC, Intel Xeon).", "a search for a fragment's poses with the learned potential PET-MAD (83 atoms): 638 s on 16 vCPUs (AMD EPYC).", "a search for a step's saddles with the learned potential PET-MAD (84 atoms): 2,015 s on 16 vCPUs (Intel Xeon).", "rev-vdW-DF2 search for a saddle and its ends in our DFT code, with the learned potential PET-MAD choosing the steps (84 atoms): 1,625 s on 16 vCPUs (Intel Xeon).", "r²SCAN+rVV10 single point on a slab in our DFT code, with a search for lower electronic states, 2 runs (78 to 84 atoms): 201 to 1,197 s each on 16 vCPUs (Intel Xeon).", "optB88-vdW single point on a slab in our DFT code, with a search for lower electronic states, 2 runs (78 to 84 atoms): 203 to 321 s each on 16 vCPUs (Intel Xeon).", "RPBE single point on a slab in our DFT code, with a search for lower electronic states, 2 runs (78 to 84 atoms): 59 to 176 s each on 16 vCPUs (AMD EPYC, Intel Xeon).", "rev-vdW-DF2 force constants of an adsorbate by finite differences in our DFT code (84 atoms): 1,189 s on 16 vCPUs (AMD EPYC)."]}